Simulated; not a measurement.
{"formula": "Nd7Co6Al7", "space_group": "P4/mbm", "property": "orbital make-up of the electronic states", "method": {"name": "r²SCAN, with Löwdin's projections of the states", "program": "our DFT code", "known_error": "In our tests on 61 crystals, our DFT code and VASP agreed within 0.05 eV on a centre and 1 point on a share nine times in ten, but another choice of orbitals often changes a share by 10 to 60% of itself, and typically moves a centre by 0.1 eV, or by 0.3 for an early metal's d and 0.7 for a metal's p."}, "notes": ["Our DFT code projects the states on free atoms' orbitals, made orthogonal by Löwdin's method, and our own script averages over energy, so counts and shares are approximate.", "A shell's centre is the mean energy of the middle 80% of its filled states, over all its element's atoms, and its marks are the means around their 10% and 90% points. Its count includes its share of the bonds, so a formally empty shell has one too.", "Energies are from the Fermi level, and states are counted down to −12 eV, or −17 for Nd 5d and Al 3p. A shell may have gaps between its marks, so its centre is a mean and needn't be a level. Weight in a distant band can pull a mark far out, and the centre too.", "Densities of states are of both spins, and are converged to about 5%, except beside narrow peaks and in dips. Those at the Fermi level are averaged over about 0.1 eV, so beside a steep edge they take in its tail.", "The rest of the states lies in shells that aren't named, such as most elements' outer s, or in no orbital, as between the atoms. Most metals' empty p shells aren't projected on, so their neighbours' counts and shares take in part of that weight.", "The d shell of Nd is wide enough to take in part of the neighbours' states, so its weight in the filled states and at the Fermi level can be too high.", "The remaining notes are on the crystal's structure and ground state.", "Nd is calculated as trivalent, with its 4f electrons held in the core, so their moment and levels are left out. Its PAW file is pslibrary's, regenerated with an added f projector that was set by agreement with VASP.", "r²SCAN puts the magnetic metals Cr, Fe and Co too low in energy beside many of their compounds, so one that has been made can seem unstable, most of all where that element is among its competing phases.", "r²SCAN can give a metal moments that are too large, or that the real one lacks, and can choose the wrong order."], "caution": "The crystal's structure or ground state is in some doubt; see the notes after the results.", "values": {"filled_shells": {"Nd 5d": {"electrons_per_atom": 2.4, "centre_eV": -2.06, "lower_mark_eV": -4.9, "upper_mark_eV": -0.5}, "Co 3d": {"electrons_per_atom": 7.9, "centre_eV": -1.68, "lower_mark_eV": -2.8, "upper_mark_eV": -0.6}, "Al 3p": {"electrons_per_atom": 2.2, "centre_eV": -2.29, "lower_mark_eV": -5.1, "upper_mark_eV": -0.5}}, "states_at_the_fermi_level_per_eV_per_atom": 0.43, "mean_states_per_eV_per_atom_in_ranges_from_the_fermi_level": {"−1.5 to 0 eV": 1.14, "−0.3 to 0 eV": 0.59, "0 to 0.3 eV": 0.5, "0 to 1.5 eV": 0.74}, "shares_at_the_fermi_level_percent": {"Nd 5d": 36, "Co 3d": 34, "Al 3p": 18, "the rest": 13}, "states_at_the_fermi_level_per_eV_per_atom_of_its_element": {"Nd 5d": 0.44, "Co 3d": 0.49, "Al 3p": 0.22}}, "structure": {"cell": {"a": 13.804, "c": 4.203}, "sites": [["Nd", "2a", 0, 0, 0], ["Nd", "4h", 0.1329, 0.6329, 0.5], ["Nd", "8i", 0.0455, 0.2612, 0], ["Co", "4h", 0.427, 0.927, 0.5], ["Co", "8i", 0.1676, 0.7878, 0], ["Al", "2d", 0, 0.5, 0], ["Al", "4h", 0.2877, 0.7877, 0.5], ["Al", "8j", 0.1001, 0.8611, 0.5]], "relaxed_in": "r²SCAN", "starting_structure": "a calculated one from the Materials Project"}, "ground_state": {"method": "r²SCAN", "program": "our DFT code", "energy_above_hull_meV_per_atom": 56, "magnetic_order_without_4f_moments": "antiferromagnetic"}, "notes_on_the_results": {"notes": ["Within 1.5 eV of the Fermi level the density of states, per eV and atom and averaged over about 0.1 eV, is highest (1.66) at −1.25 eV. It stays above half of that from −2.98 to −0.28 eV, which reaches beyond those 1.5 eV. Within 1.5 eV of the Fermi level it is lowest (0.43) at −0.05 eV.", "The remaining notes are on the crystal's structure and ground state.", "In its magnetic order, a distortion shifts atoms by up to 0.02 Å, which is averaged out in the structure that is given."]}, "run_times": {"this_property": ["Our DFT code, r²SCAN single point with density of states (80 atoms, 45 k-points, 200-point k-mesh for the density of states, spin-polarised): 66 min on 16 vCPUs (Intel Xeon)."]}}